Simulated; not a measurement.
{"formula": "Rb4CdPu3O12", "space_group": "Im-3m", "property": "magnetic ground state among collinear orders", "method": {"name": "r²SCAN+U (U = 1 eV on Pu)", "program": "dft", "known_error": "Our tests don't give its error for the magnetic order of a compound of Np or Pu, and it can choose the wrong order, or give one to a crystal that really has none."}, "notes": ["The moments are spins alone, and a site's is that within a sphere whose radius is about 0.4 of its atom's shortest bond.", "A label such as O1 counts that element's sites, in the structure's order.", "The values with spin–orbit coupling rest on a further run, with no atom moved and the spins started along c. All the others leave it out. A small change in an actinide's spin doesn't show that the coupling matters little.", "The moments on plutonium are the spins alone, without the orbital moment, which opposes the spin and is usually as large or larger. The real moments on plutonium, and their order, may be quite different, or they may vanish.", "With spin–orbit coupling a gap in r²SCAN+U is usually too narrow, so it needn't be nearer the real one than the gap without."], "caution": "Some of these results are doubtful; see the notes after them.", "structure": {"cell": {"a": 8.583}, "sites": [["Rb", "8c", 0.25, 0.25, 0.25], ["Cd", "2a", 0, 0, 0], ["Pu", "6b", 0, 0.5, 0.5], ["O", "12d", 0.25, 0, 0.5], ["O", "12e", 0.2744, 0, 0]], "relaxed_in": "r²SCAN+U (U = 1 eV on Pu)", "starting_structure": "a calculated one from the Alexandria database"}, "values": {"magnetic_order": "antiferromagnetic", "kind_of_order_is_decided_in_this_method": true, "net_moment_μB_per_formula_unit": 0.0, "site_moments_μB": {"Pu": [2.0, -2.0, 1.97, -1.97], "O1": [0.09, -0.09, 0.06, -0.06], "O2": [0.11, -0.11]}, "with_spin_orbit": {"sizes_of_spin_moments_μB": {"Pu": 1.82}}, "without_it_on_the_same_k_points": {"sizes_of_spin_moments_μB": {"Pu": 1.99}}, "list_of_orders": [{"order": "the ground state's order (spins opposed in 1/3 of the Pu–Pu pairs at 4.29 Å, 2/3 at 6.07 Å and all at 7.42 Å)", "energy_meV_per_magnetic_atom": -1.0}, {"order": "parallel spins", "energy_meV_per_magnetic_atom": 0}, {"order": "spins opposed in 1/3 of the Pu–Pu pairs at 4.29 Å, half at 6.07 Å and all at 7.42 Å", "energy_meV_per_magnetic_atom": 0.0}, {"order": "spins opposed in 1/3 of the Pu–Pu pairs at 4.29 Å, half at 6.07 Å and none at 7.42 Å", "energy_meV_per_magnetic_atom": 0.3}, {"order": "spins opposed in all of the Pu–Pu pairs at 4.29 Å, none at 6.07 Å and all at 7.42 Å", "energy_meV_per_magnetic_atom": 8.3}]}, "ground_state": {"method": "r²SCAN+U", "program": "dft", "energy_above_hull_meV_per_atom": 20}, "notes_on_the_results": {"notes": ["By their coarse meshes of k-points, the list's energies can be several meV off.", "Spins are opposed in 1/3 of the Pu–Pu pairs at 4.29 Å and in 2/3 at 6.07 Å. The spins form alternating (100) layers, 4.3 Å apart. The pairs that O bridges at over 140° are Pu–O–Pu at 4.29 Å (180°), 1/3 opposed.", "This is the lowest state found from nine collinear starts. The list's distances and energies, per Pu, are from rougher runs with fewer k-points, on the structure relaxed from parallel spins. With the two compared states relaxed and with the full k-points, this state lies 1.3 meV per Pu below parallel spins. The list leaves out further states, from +1.1 up.", "An order of the f orbitals shifts atoms by up to 0.10 Å, which is averaged out in the structure that is given. Before that averaging, Pu has 6 O (2 at 1.94, 2 at 2.05 and 2 at 2.24 Å).", "The electrons with a U may settle in several states, and this is the lowest that a search found in this cell. The orbitals with a U have less symmetry than the starting structure, and the atoms were free to follow.", "The ground state's band edges weren't searched for again with spin–orbit coupling, so its gap with that may be too wide."]}}